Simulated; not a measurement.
{"formula": "Ba2CaAl2As4", "space_group": "C2/m", "property": "Bader charges", "method": {"name": "r²SCAN+rVV10, with Bader's analysis of the density", "program": "our DFT code", "known_error": "In our tests on over 100 crystals, our DFT code's and VASP's mean charges of an element differed by 0.01 e in the median, and by about 0.3 e at most, in perchlorates, where our DFT code's match a calculation with all the electrons."}, "notes": ["Sites are numbered by element in the order of the structure's list, and are given only where an element's atoms differ by 0.05 e or more.", "A Bader charge is not an oxidation state: in a salt it's usually smaller, and in an alloy it also counts how the atoms share the space.", "Our own script averages the atoms' charges, and gives any maximum of the density on a bond between two like atoms of a non-metal or metalloid to those atoms."], "caution": "The crystal's structure or ground state is in some doubt; see the notes after the results.", "values": {"mean_charges_e": {"Ba": 1.33, "Ca": 1.42, "Al": 1.97, "As": -2.01}, "charges_of_unlike_sites_e": {"As1": -2.09, "As2": -1.93}, "mean_basin_volumes_Å3": {"Ba": 28.4, "Ca": 13.8, "Al": 7.9, "As": 38.5}}, "structure": {"cell": {"a": 15.914, "b": 4.129, "c": 7.767, "beta": 109.65}, "sites": [["Ba", "4i", 0.1235, 0, 0.5445], ["Ca", "2a", 0, 0, 0], ["Al", "4i", 0.3296, 0, 0.0231], ["As", "4i", 0.2106, 0, 0.181], ["As", "4i", 0.475, 0, 0.2502]], "relaxed_in": "r²SCAN+rVV10", "starting_structure": "a calculated one from the Alexandria database"}, "ground_state": {"method": "r²SCAN+rVV10", "program": "our DFT code", "energy_above_hull_meV_per_atom": 5, "magnetic_order": "none"}, "notes_on_the_results": {"notes": ["The remaining notes are on the crystal's structure and ground state.", "At its size, the gap in r²SCAN+rVV10 is typically 20 to 40% too narrow, by our tests, and can be under half the real one."]}, "run_times": {"this_property": ["Our DFT code, r²SCAN+rVV10 single point with Bader charges (9 atoms, 160 k-points): 32 s on 4 vCPUs (AMD EPYC)."]}}